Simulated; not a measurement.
{"formula": "Cs2LiAl3F12", "space_group": "R-3m", "property": "point defect", "of": {"defect": "F vacancy", "site": ["F", "18h", 0.1385, 0.8615, 0.9317]}, "method": {"name": "r²SCAN supercell at one k-point, searched from several starting structures in PBEsol, corrected for its size, and set against HSE06's band edges", "program": "VASP 6.6.1, with our DFT code for the band edges and the permittivity, and pydefect 0.10.1 for the correction", "known_error": "Seven anion vacancies' levels were 0.6 eV from measured ones on average; formation energies were 0.5 eV off for Schottky and Frenkel pairs, nearly all in halides, and a like calculation of neutral oxygen vacancies was 0.8 eV off."}, "notes": ["The remaining notes are on the crystal's structure and ground state.", "The gap of a halide in r²SCAN is typically 25 to 35% too narrow, by our tests."], "caution": "Some of these results are doubtful; see the notes after them.", "values": {"host_band_gap_eV": 9.62, "stable_charges": [1, 0, -1], "transition_levels": [{"charges": "+1/0", "above_valence_band_eV": 7.41, "below_conduction_band_eV": 2.2}, {"charges": "0/-1", "above_valence_band_eV": 8.38, "below_conduction_band_eV": 1.24}], "formation_energy_with_fermi_level_at_valence_band_top_eV": {"+1": -5.69, "0": 1.72, "-1": 10.1}, "formation_energy_with_fermi_level_in_mid_gap_eV": -0.88, "growth_for_these_energies": {"favours_the_defect": "most", "chemical_potentials_from_elements_at_0_K_eV": {"F": -5.27}, "in_equilibrium_with": ["elemental Al", "solid Cs₂LiAlF₆ from the Materials Project"]}, "opposite_growth": {"chemical_potentials_from_elements_at_0_K_eV": {"F": -1.09}, "in_equilibrium_with": ["F₂ gas at 1000 K and 1 bar"], "adds_to_formation_energy_eV": 4.18}, "unpaired_electrons": {"+1": 0, "0": 1, "-1": 0}, "capture_of_a_carrier": {"charge_before": 0, "captures": "hole", "zero_phonon_line_eV": 7.41, "relaxation_energy_eV": 2.42, "mean_phonon_energy_meV": 55, "huang_rhys_factor": 44.3, "classical_barrier_to_nonradiative_capture_eV": 2.57, "emission_peak_if_radiative_eV": 4.99, "emission_width_at_300_K_eV": 0.97}}, "structure": {"cell": {"a": 6.974, "c": 17.488}, "sites": [["Cs", "6c", 0, 0, 0.373], ["Li", "3a", 0, 0, 0], ["Al", "9d", 0.5, 0, 0.5], ["F", "18h", 0.1255, 0.8745, 0.1821], ["F", "18h", 0.1385, 0.8615, 0.9317]], "relaxed_in": "r²SCAN", "starting_structure": "a measured one from the Crystallography Open Database"}, "ground_state": {"method": "r²SCAN", "program": "our DFT code", "energy_above_hull_meV_per_atom": 0, "magnetic_order": "none"}, "notes_on_the_results": {"notes": ["Charges from +1 to −1 were calculated, in a supercell of 72 atoms whose images lie 9.9 Å apart. There, at one mean-value k-point, away from Γ, VASP relaxed eight defect structures with PBEsol, and then, with r²SCAN, the best at each charge that the defect held. A relaxation stops, often at its first step in the second functional, once it is predicted to gain under 4 meV more in the first or 8 meV in the second, and that gain is counted. One that runs out of steps may have up to 50 meV left. The size correction (after Kumagai and Oba) uses a static permittivity of 5.5 to 8.2 by axis. Of two sites it is on the one that is lowest at a charge of +1, by 0.58 eV in PBEsol. Its other charges were started only there, and on another site its levels may differ.", "Aligned by the mean electrostatic potential, HSE06's valence-band top lies 1.13 eV below r²SCAN's, and its conduction-band bottom 0.17 eV above r²SCAN's, whose gap is 8.31 eV with the supercell's settings. Unless it is said below, a deep level stays put while those edges move, so its depth changes by that edge's shift.", "At a charge of +1, its nearest Al (at first 1.75 Å away) moves about 0.35 Å outwards, and its nearest Li (at first 2.06 Å away) moves about 0.25 Å outwards. At a charge of 0, with one unpaired electron and 50% of the atoms' spin on one Al, its nearest Al (at first 1.75 Å away) moves about 0.05 Å inwards, and its nearest Li (at first 2.06 Å away) moves about 0.15 Å outwards. At a charge of −1, its nearest Al (at first 1.75 Å away) moves about 0.25 Å inwards, and its nearest Li (at first 2.06 Å away) moves about 0.15 Å inwards.", "At a charge of 0 the defect can capture a hole from the valence-band top, which frees 7.41 eV. The atoms then move, by 5.1 amu^½ Å in mass-weighted distance, and give 2.42 eV to phonons, so the emission peaks at 4.99 eV. Of that relaxation, 0.68 eV is the correction for the cell's size, mostly for the ions' polarisation beyond it. The motion and its forces are only those within the cell. By the forces that set off that motion, the phonons' mean energy is 55 meV, and so the Huang–Rhys factor is 44. That makes the band 0.86 eV wide at half its height in the cold, and 0.97 eV at 300 K. The two states' parabolas cross 2.6 eV up, which is the classical barrier to capture without light. Any error in HSE06's gap passes into these energies. Stiff modes rule the phonons' mean energy, so the Huang–Rhys factor is a lower bound. The hole is taken from its band's edge, though by this method it first traps itself in this crystal, by 1.86 eV, which would lower the zero-phonon line by as much. In our tests in GaN, this method's emission peaks were 0.15 to 0.9 eV too low.", "F₂ is taken as no richer than at 1000 K and 1 bar, and all else is at 0 K. With the Fermi level less than 5.69 eV above the valence-band top its energy is below zero, so it would form until it had pushed the Fermi level back.", "HSE06 often makes so wide a gap too narrow, by a few tenths of an eV or, in the widest, by over 2 eV, so levels may lie further from one edge or both than is given, and one just inside the true gap may be missed. The edges' error also passes into the formation energies of charged states, and of those with a shallow or localised carrier."]}, "run_times": {"this_property": ["Our DFT code, r²SCAN single point (18 atoms, 50 k-points): 7 s on 4 vCPUs (AMD EPYC).", "Our DFT code, HSE06 single point with band energies (18 atoms, 3×3×3 k-mesh, bands at 1 k-point): 25 s on 16 vCPUs (AMD EPYC).", "Our DFT code, r²SCAN single point with band energies (18 atoms, 108 k-points, bands at 4 k-points): 10 s on 4 vCPUs (AMD EPYC).", "Our DFT code, r²SCAN DFPT Γ-point phonons, permittivity and Born charges with their ground state (18 atoms, 50 k-points, further k-points of its own for the field's response): 27 s on 16 vCPUs (AMD EPYC).", "pydefect, finite-size charge corrections, 9 runs: 2 to 3 s each on 4 vCPUs (AMD EPYC), summing to 22 s.", "Its runs, timed or not, include those on the perfect crystal, and any on an element, but not those behind its hull of competing phases."]}}